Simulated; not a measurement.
{"formula": "BaPtSi2", "space_group": "R-3m", "property": "Bader charges", "method": {"name": "r²SCAN, with Bader's analysis of the density", "program": "our DFT code", "known_error": "In our tests on over 100 crystals, our DFT code's and VASP's mean charges of an element differed by 0.01 e in the median, and by about 0.3 e at most, in perchlorates, where our DFT code's match a calculation with all the electrons."}, "notes": ["A Bader charge is not an oxidation state: in a salt it's usually smaller, and in an alloy it also counts how the atoms share the space.", "Our own script averages the atoms' charges, and gives any maximum of the density on a bond between two like atoms of a non-metal or metalloid to those atoms.", "Electrons between the atoms, as in an electride, count as an atom's unless the density has a maximum there.", "The values leave out spin–orbit coupling."], "values": {"mean_charges_e": {"Ba": 1.21, "Pt": -1.74, "Si": 0.26}, "mean_basin_volumes_Å3": {"Ba": 27.2, "Pt": 26.4, "Si": 18.0}}, "structure": {"cell": {"a": 4.141, "c": 18.078}, "sites": [["Ba", "3a", 0, 0, 0], ["Pt", "3b", 0, 0, 0.5], ["Si", "6c", 0, 0, 0.2056]], "relaxed_in": "r²SCAN", "starting_structure": "a calculated one from the Alexandria database"}, "ground_state": {"method": "r²SCAN", "program": "our DFT code", "energy_above_hull_meV_per_atom": 39, "magnetic_order": "none"}, "notes_on_the_results": {"notes": ["The remaining notes are on the crystal's structure and ground state.", "Another structure of this formula, one from Alexandria in space group Pmmn, lies 17 meV per atom below the crystal."]}, "run_times": {"this_property": ["Our DFT code, r²SCAN single point with Bader charges (4 atoms, 2,560 k-points): 27 s on 4 vCPUs (Intel Xeon)."]}}